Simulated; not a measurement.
{"formula": "Ba3MgZn2", "space_group": "P4/mmm", "property": "relaxed structure and formation energy", "method": {"name": "r²SCAN", "program": "dft", "known_error": "On alloys and other crystals with few anions or none in our tests, it missed measured formation enthalpies by 0.05 eV per atom and volumes by 1.5% on average. Its competing phases and elements may have used any of our builds. Put on one zero, their energies agreed within 0.13 meV per atom in nine of ten, but about one magnetic run in fifty ended in another state."}, "notes": ["A learned potential took the relaxation's first steps, and DFT finished it. No distortion of lower symmetry was looked for, except any that an order of spins or orbitals brings, so the crystal may be unstable against one.", "The hull is built from a list of measured and predicted phases of these elements, in the same method. Most of those were relaxed by a learned potential and then loosely by DFT, which in a few left the potential's cell as it was.", "The states at the Fermi level are averaged over about 0.1 eV.", "A label such as Ba1 counts that element's sites, in the structure's order.", "The formation energy is relative to bcc Ba, hcp Mg and hcp Zn.", "Our list of phases has no other structure of this formula, so none was compared."], "structure": {"cell": {"a": 4.132, "c": 12.803}, "sites": [["Ba", "1a", 0, 0, 0], ["Ba", "2g", 0, 0, 0.3128], ["Mg", "1d", 0.5, 0.5, 0.5], ["Zn", "2h", 0.5, 0.5, 0.1614]], "relaxed_in": "r²SCAN", "before_relaxation": {"source": "a calculated one from the Alexandria database", "space_group": "P4/mmm", "cell": {"a": 4.161, "c": 12.755}, "sites": [["Ba", "1a", 0, 0, 0], ["Ba", "2g", 0, 0, 0.3168], ["Mg", "1d", 0.5, 0.5, 0.5], ["Zn", "2h", 0.5, 0.5, 0.1633]]}}, "values": {"formation_energy_eV_per_atom": -0.12, "energy_above_hull_meV_per_atom": 37, "cohesive_energy_eV_per_atom": 1.91, "band_gap_eV": 0.0, "states_at_fermi_level_per_eV_per_atom": 0.75, "unenhanced_sommerfeld_coefficient_mJ_per_K2_per_mol_of_atoms": 1.76, "density_g_per_cm3": 4.31, "volume_Å3_per_atom": 36.43, "magnetic_order": "none", "dimensions_of_bonding": 3, "is_polar": false, "nearest_neighbours_Å": {"Ba–Zn": 3.51, "Ba–Mg": 3.78}, "neighbours": {"Ba1": "8 Zn at 3.58 Å and 6 Ba (2 at 4.00 and 4 at 4.13 Å)", "Ba2": "4 Zn at 3.51 Å, 4 Mg at 3.78 Å and 5 Ba (1 at 4.00 and 4 at 4.13 Å)", "Mg": "8 Ba at 3.78 Å", "Zn": "8 Ba (4 at 3.51 and 4 at 3.58 Å) [cube]"}, "lowest_mixture_of_other_formulas": [{"formula": "Ba2Zn", "space_group": "I4/mmm", "share_of_atoms": 0.438, "formation_energy_eV_per_atom": -0.149, "structure_is_from": "the Materials Project"}, {"formula": "Ba2Zn3", "space_group": "Immm", "share_of_atoms": 0.312, "formation_energy_eV_per_atom": -0.215, "structure_is_from": "Alexandria"}, {"formula": "BaMg2", "space_group": "P6_3/mmc", "share_of_atoms": 0.25, "formation_energy_eV_per_atom": -0.097, "structure_is_from": "the Materials Project"}], "energy_above_that_mixture_meV_per_atom": 37}, "notes_on_the_results": {"notes": ["The relaxed crystal is itself among the listed phases, one from Alexandria.", "No lower state came from starting with parallel or opposed spins. The first, coarse run had moments, which died in the relaxation."]}, "run_times": {"relaxation_and_ground_state": ["The learned potential PET-MAD, first guess at the structure, which DFT may not use (6 atoms): 11 s on 4 vCPUs (AMD EPYC).", "r²SCAN single point, 10 runs: from 7 s (6 atoms, 144 k-points, light settings) to 18 s (12 atoms, 72 k-points, spin-polarised, light settings) on 4 vCPUs (AMD EPYC), summing to 2.3 min.", "r²SCAN relaxation, 3 runs (6 atoms, 5 steps): from 10 s (392 k-points) to 15 s (243 k-points, spin-polarised) on 16 vCPUs (AMD EPYC), summing to 39 s.", "r²SCAN single point with band energies (6 atoms, 196 k-points, bands at 121 k-points): 14 s on 4 vCPUs (AMD EPYC).", "Together these used 21 vCPU-minutes."]}}